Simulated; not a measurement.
{"formula": "Ni4PdCu", "space_group": "C2/m", "property": "magnetic moments under pressure", "method": {"name": "r²SCAN, from cells of slightly less and more volume with the shape and atoms relaxed, at 0 K", "program": "dft", "known_error": "In our tests of r²SCAN on three strongly magnetic metals, the net moment's fall with pressure was within 12% of the measured one in two of them, but three times too small in YFe₂, and in 29 crystals whose d ln m/d ln V was 1 or more, another meta-GGA found no magnetic order in half, and typically differed by a factor of two in the rest."}, "notes": ["The remaining notes are on the crystal's structure and ground state.", "r²SCAN can give a metal moments that are too large, or that the real one lacks, and can choose the wrong order."], "structure": {"cell": {"a": 8.017, "b": 3.565, "c": 5.075, "beta": 108.18}, "sites": [["Ni", "4i", 0.3268, 0, 0.6593], ["Ni", "4i", 0.3322, 0, 0.1746], ["Pd", "2a", 0, 0, 0], ["Cu", "2c", 0, 0, 0.5]], "relaxed_in": "r²SCAN", "starting_structure": "a calculated one from the Alexandria database"}, "values": {"log_moment_slope_with_log_volume": 0.97, "hydrostatic_bulk_modulus_GPa": 196}, "ground_state": {"method": "r²SCAN", "program": "dft", "energy_above_hull_meV_per_atom": 91, "magnetic_order": "ferromagnetic"}, "notes_on_the_results": {"notes": ["With 2% less and more volume (steps of 0.02 in ln V), and the shape and atoms relaxed, in the same magnetic order, the pressure changes by +4.12 and −3.72 GPa, which is a bulk modulus of 196 GPa. Each 1% of volume changes a by 0.35%, b by 0.31% and c by 0.34%, and the angles too.", "The integral of the spin density's size, which is 0.64 μB per atom, changes by −1.96% when squeezed and by +1.91% when stretched, so d ln m/d ln V is 0.97. The net moment changes by −0.052 and +0.051 μB per formula unit."]}, "run_times": {"this_property": ["r²SCAN relaxation in a fixed cell, 9 runs (6 atoms, 1,280 k-points, spin-polarised): from 33 s (2 steps) to 84 s (4 steps) on 16 vCPUs, summing to 7.7 min."]}}